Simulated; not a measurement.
{"fragment": "SiH3CH3", "formula": "SiCH6", "covered_by": "Ni*, 24 in the cell, or 22.9 a nm²", "face": "δ-Ni₂Si(100)", "about": "Part of a network of reactions for the thermal atomic layer deposition of Ni2Si on itself. The slab was cut from the crystal at rev-vdW-DF2's lattice (a = 5.016, b = 3.715, c = 7.040 Å), and is 6.9 Å thick, with its lowest 44% of atoms held and Ni outermost. In rev-vdW-DF2 it had the lowest surface energy, by only 1 to 3%, of 57 endings of 9 low-index faces that aren't polar, each in its smallest cell, at chemical potentials midway between those of the film's equilibria with its two neighbouring solids. In rev-vdW-DF2's tests of this slab with Cl, CO and an adatom, a finer k-mesh than the energies' moved an energy of adsorption by up to 0.007 eV (0.5%), a wider cell (where the site was the same) by 0.009 eV (0.7%), and more held layers by 0.07 eV (5.0%), where the percentages are of those energies' mean size. The film is taken to be this form of the crystal, though it may grow in another, or be amorphous.", "method": "Plane-wave PAW DFT in our DFT code. rev-vdW-DF2 made the structures and vibrations, from starts that learned potentials proposed, and r²SCAN+rVV10, optB88-vdW and RPBE are single points on those structures. optB88-vdW is close kin to rev-vdW-DF2, so their agreement shows little. RPBE has no dispersion, so it binds large fragments too weakly, to the slab and to each other. A star marks what is adsorbed. Energies are electronic, with no zero-point energy unless they say so. PET-MAD ran with D3 dispersion. The slab is Ni48Si24, with its lowest 32 atoms held, in a cell of 1.05 nm² by 27.5 Å, with a dipole correction. Its k-mesh is 2×2 shifted for structures and 3×3 for energies, which are extrapolated from a Gaussian smearing of 0.2 eV. Each energy had a search for lower electronic states. rev-vdW-DF2's also tested for a magnet, and the other methods have spin only where it found one. In a bond or a structure the slab's atoms are marked (s) and the layer's (l), and z is from the slab's highest atom under the layer alone. Atoms count as bonded within 1.22 times the sum of their covalent radii plus 0.1 Å, and hollows of different stacking aren't told apart. Wavenumbers are with the slab held still, so by the reduced mass the stretch of a bond to one of its atoms is too low, by up to about half where that atom is much the lighter. The layer is held still too, so the stretch of a heavy atom's bond to one of its light atoms can be several times too low. The layer serves as the surface. Its atoms stay near their places in the lowest arrangement found in which all touch the slab, and none of the slab's moves by over about 1.8 Å. Each energy is taken against that layer alone. Whatever the equation names is added to the whole layer. Whether such a layer would form, or last at a process's temperature, isn't tested here.", "the_layer_alone_in_rev-vdW-DF2": {"copies_by_their_bonds": {"Ni to 1 Ni": 8, "Ni to 3 Ni and 2 Si": 4, "Ni to 3 Ni": 4, "Ni to 1 Ni and 1 Si": 4, "Ni to 4 Ni and 1 Si": 4}, "contacts_of_bonding_length_between_copies": {"Ni–Ni": 72}}, "known_errors": ["Against 9 binding energies of H, O and small molecules on Ru, Rh and Ir, derived from measurements, the mean absolute error was 0.33 eV (29% of the mean size) in rev-vdW-DF2, 0.49 (43%) in r²SCAN+rVV10, 0.33 (29%) in optB88-vdW and 0.29 (25%) in RPBE. In rev-vdW-DF2, all of them were too strong. RPBE's error is mostly that of NH₃ and two alkanes, which it binds too weakly or not at all. In rev-vdW-DF2, 7 differences between them of over 0.2 eV (0.61 on average) were 25% off, and 100% had the right sign. So rev-vdW-DF2 missed our pass mark (0.2 eV and 25%, with differences under 50% off and 85% right in sign). Trends between faces are barely tested. No measured case had a halogen, a precursor or a large ligand, or was on Mo or a compound.", "That check is of clean faces. Among spectators only two values were checked, water's binding among O on Ru and CO's barrier to burning among O on Rh (with 0.44 of a layer, against the measured 0.5), and the mean absolute error was 0.18 eV (20% of the mean size) in rev-vdW-DF2, 0.33 (37%) in r²SCAN+rVV10, 0.18 (21%) in optB88-vdW and 0.27 (30%) in RPBE. These are too few for a pass.", "A lower arrangement may exist. A fragment that is no step's reactant has seldom had such a start.", "Of 161 random states and tops on covered faces, a search twice as long from another seed found one lower by over 0.1 eV for 29 (18%), by 1.12 eV at most, and only a higher one for 25. It found one for 1 of the 2 that had none.", "In 14 random cases with no spin in the narrower cells, VASP's r²SCAN+rVV10 gave the saddles' heights over their two ends within 0.008 eV of this program's on average (1.0% of their mean size), and 0.04 eV at worst."], "search": "The learned potential PET-MAD relaxed 40 starts. The starts brought the free molecule down onto the layer, so a lower form may lie behind a barrier. Another learned potential relaxed the lowest again, with more starts. DFT relaxed 4 of the proposed structures.", "reaction": "SiH3CH3(g) → SiH3CH3*", "its_energy_eV": {"covered": {"rev-vdW-DF2": -1.78, "r²SCAN+rVV10": -1.84, "optB88-vdW": -1.68, "RPBE": -0.98, "range": "0.86 eV, 55% of their mean size (0.16 eV without RPBE)", "signs": "agree"}, "clean": {"rev-vdW-DF2": -1.8, "r²SCAN+rVV10": -2.1, "optB88-vdW": -1.67, "RPBE": -1.05}}, "rise_from_the_clean_face_eV": {"rev-vdW-DF2": 0.01, "r²SCAN+rVV10": 0.26, "optB88-vdW": -0.02, "RPBE": 0.06, "range": "0.28 eV, of values near zero (0.28 eV without RPBE)", "signs": "too near zero to tell"}, "in_rev-vdW-DF2": {"bonded": "Si to 2 Ni; H to 1 Ni (×2)", "bonded_on_the_clean_face": "Si to 2 Ni; H to 1 Ni (×2)", "bonds_to_the_slab_Å": {"Si5–Ni(l)": [2.32, 2.32], "H6–Ni(l)": [1.5], "H7–Ni(l)": [1.5]}, "own_bonds_Å": {"C1–H2": 1.1, "C1–H3": 1.1, "C1–H4": 1.1, "C1–Si5": 1.89, "Si5–H6": 1.86, "Si5–H7": 1.84, "Si5–H8": 1.5}, "bader_charge_e": 0.11, "bader_charges_e": {"C1": -0.69, "H2": 0.01, "H3": 0.02, "H4": 0.02, "Si5": 2.0, "H6": -0.3, "H7": -0.31, "H8": -0.64}, "work_function_eV": {"the_layer_alone": 4.95, "with_it": 4.97}, "moment_of_the_cell_μB": {"the_layer_alone": 10.81, "with_it": 8.88}, "wavenumbers_cm-1": "53 61 128 143 149 215 275 374 618 623 664 760 771 813 846 1224 1392 1400 1837 1852 2091 2930 3005 3020", "structure_Å": "C1 0.00 0.00 4.92; H2 0.62 0.65 4.28; H3 0.67 -0.58 5.58; H4 -0.65 0.64 5.53; Si5 -1.05 -1.17 3.87; H6 0.34 -2.41 3.85; H7 -2.49 -0.01 3.88; H8 -1.83 -2.07 4.79; Ni(l) -2.46 -0.10 2.38; Ni(l) 0.10 -2.52 2.37"}, "doubts": ["Some of these results are doubtful; see the notes after them."], "notes_on_the_results": {"doubts": ["SiH3CH3* has a moment in r²SCAN+rVV10 that differs from rev-vdW-DF2's by over 2 μB, so that energy may include the slab's own magnetism.", "In rev-vdW-DF2 3 of 4 starts of SiH3CH3* didn't stay as they were. The lowest of those became SiCH3* + 3 H*, 1.48 eV below the given state, which may be short-lived.", "On PET-MAD 40 of 40 starts of SiH3CH3* broke up, so it may split as it lands. Its state is only the lowest that stayed whole.", "On PET-MAD 7 of 40 starts of SiH3CH3* on the clean face broke up, so it may split as it lands. Its state is only the lowest that stayed whole.", "The layer alone has a moment in r²SCAN+rVV10 that differs from rev-vdW-DF2's by over 2 μB, so that energy may include the slab's own magnetism."]}, "run_times": ["a search for a fragment's layers with the learned potential PET-MAD (97 atoms): 2,556 s on 16 vCPUs (AMD EPYC).", "anneals by molecular dynamics, and relaxations with a learned potential, and not DFT (96 atoms): 114 s on one shared H100.", "relaxations with a learned potential, and not DFT, 2 runs (96 to 104 atoms): 1 to 21 s each on one shared H100.", "rev-vdW-DF2 relaxation of a slab in our DFT code, 8 runs (96 to 104 atoms): 242 to 1,604 s each on 16 vCPUs (AMD EPYC, Intel Xeon).", "rev-vdW-DF2 single point on a slab in our DFT code, with a search for lower electronic states, 3 runs (96 atoms): 281 to 377 s each on 16 vCPUs (AMD EPYC, Intel Xeon).", "a search for a fragment's poses with the learned potential PET-MAD (104 atoms): 460 s on 16 vCPUs (Intel Xeon).", "r²SCAN+rVV10 single point on a slab in our DFT code, with a search for lower electronic states (96 atoms): 3,176 s on 16 vCPUs (Intel Xeon).", "optB88-vdW single point on a slab in our DFT code, with a search for lower electronic states (96 atoms): 814 s on 16 vCPUs (Intel Xeon).", "RPBE single point on a slab in our DFT code, with a search for lower electronic states (96 atoms): 301 s on 16 vCPUs (Intel Xeon).", "rev-vdW-DF2 single point on a slab in our DFT code, with a search for lower electronic states (104 atoms): 158 s on 32 vCPUs (AMD EPYC).", "rev-vdW-DF2 force constants of an adsorbate by finite differences in our DFT code, 2 runs (104 atoms): 1,229 to 2,916 s each on 16 vCPUs (Intel Xeon).", "r²SCAN+rVV10 single point on a slab in our DFT code, with a search for lower electronic states (104 atoms): 1,061 s on 32 vCPUs (AMD EPYC).", "optB88-vdW single point on a slab in our DFT code, with a search for lower electronic states (104 atoms): 158 s on 32 vCPUs (AMD EPYC).", "RPBE single point on a slab in our DFT code, with a search for lower electronic states (104 atoms): 149 s on 32 vCPUs (AMD EPYC)."]}